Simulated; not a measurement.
{"formula": "Sc6Rh5Pd", "space_group": "Immm", "property": "optical response and colour of a metal", "method": {"name": "r²SCAN", "program": "dft", "known_error": "In our tests on 21 metals, its reflectance near 633 nm missed the measured one by 4 percentage points in the median, but by 19 to 28 in copper, TiN and AuAl₂, and in an earlier test by 38 in VN."}, "notes": ["The spectrum is that of independent particles, without local fields or spin–orbit coupling. The free electrons' damping isn't calculated, but taken as 0.1 eV. The transitions between bands are smeared by 0.1 eV, and their lifetimes, which would smooth peaks and dips, are left out.", "A reflectance is a flat surface's at normal incidence, and the colour is that of its mirror reflection in daylight. They and ε are means over polarisations. The film is free-standing and has that mean ε, and the sunlight is AM1.5G. The sphere is far smaller than the wavelength, and a value for a range is a mean over photon energy. The dip is the lowest clear local minimum from 390 to 750 nm, and its place is only rough.", "The lowest plasmon is taken as the first energy at which ε₁ rises through zero with an ε₂ under 2, or under 5 if that zero is sharp. The strongest peak of energy loss can lie far higher. Over 8 eV ε₁ often grazes zero, so the plasmon can be many eV wide, and another zero could have counted. Its energy hasn't been tested against measurement."], "values": {"unscreened_plasma_energy_of_free_electrons_eV": 4.55, "least_unscreened_plasma_energy_over_polarisations_eV": 3.79, "polarisation_of_plasmon_and_onset": "along a", "lowest_plasmon_eV": 10.92, "interband_onset_eV": null, "reflectance_percent": {"450 nm": 28, "550 nm": 44, "633 nm": 57, "650 nm": 57}, "permittivity_at_633_nm": {"ε1": -5.5, "ε2": 11}, "dip_in_reflectance": {"wavelength_nm": 430, "reflectance_percent": 27}, "interband_ε2": {"0.5 eV": 74, "0.75 eV": 37, "1 eV": 25, "1.25 eV": 20, "1.5 eV": 15, "2 eV": 10, "3 eV": 6.1, "5 eV": 13}, "plasmonic_quality_−ε1/ε2_at_633_nm": 0.5, "colour_CIELAB": {"L*": 73, "a*": 7, "b*": 21, "C*": 22}, "sunlight_absorbed_by_an_opaque_piece_percent": 41, "daylight_through_a_10_nm_film_percent": 47, "width_of_hyperbolic_range_eV": 0.0, "absorption_of_a_small_sphere_in_water_um2_per_um3": {"400 to 700 nm": 23, "700 to 1350 nm": 6.5}, "mean_interband_ε2_from_800_to_2500_nm": 30}, "structure": {"cell": {"a": 4.567, "b": 6.431, "c": 13.693}, "sites": [["Sc", "4g", 0, 0.2461, 0], ["Sc", "8l", 0, 0.2519, 0.3317], ["Rh", "2b", 0, 0.5, 0.5], ["Rh", "4i", 0, 0, 0.1661], ["Rh", "4j", 0.5, 0, 0.3335], ["Pd", "2c", 0.5, 0.5, 0]], "relaxed_in": "r²SCAN", "starting_structure": "a calculated one from the Alexandria database"}, "ground_state": {"method": "r²SCAN", "program": "dft", "energy_above_hull_meV_per_atom": 10, "magnetic_order": "none"}, "notes_on_the_results": {"notes": ["The free electrons' plasma energy is 4.55 eV (4.9 along a, 3.8 along b and 4.9 along c). The plasmon is given for light polarised along a, where the crystal conducts best. That polarisation's ε₁ first rises through zero at 2.39 eV, but with an ε₂ of 6.6 that is too damped to count as a plasmon. The lowest zero that is sharp, or has little loss, is the plasmon at 10.92 eV.", "Up to 8 eV, the mean ε₂ of the transitions between bands has a local peak of 23 at 4.4 eV. For light polarised along a, the ε₂ of the transitions between bands is already over 1 at 0.3 eV, the lowest energy that is looked at, so no onset is given. A clear window, in which it stays under 1 just above the plasmon, is looked for only where the plasmon lies under 5 eV.", "Between 0.5 and 5 eV, a small sphere of it in water absorbs with its most prominent peak at 2.31 eV, where its cross-section for each volume is 32 μm² per μm³ and ε is −1.3 + 7.0i for the polarisation that absorbs most. By 5 eV that cross-section has risen further, to 39. The sphere's plasmon needs ε₁ near −3.5 and a small ε₂."]}, "run_times": {"this_property": ["r²SCAN single point with independent-particle optics (12 atoms, 320 k-points, 160-point k-mesh for the optics, 207 bands, k·p interpolation between the k-points): 3.7 min on 4 vCPUs (AMD EPYC)."]}}